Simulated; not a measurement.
{"formula": "AcPuO4(OH)2", "space_group": "P-1", "property": "magnetic ground state among collinear orders", "method": {"name": "r²SCAN", "program": "dft", "known_error": "On compounds of Ce, Yb and the actinides in our tests, it told rightly whether a magnet has a net moment or is an antiferromagnet in 29 of 41, and gave moments to 30 of 43 that have no magnetic order."}, "notes": ["The moments are spins alone, and a site's is that within a sphere whose radius is about 0.4 of its atom's shortest bond.", "A label such as O2 counts that element's sites, in the structure's order.", "The values with spin–orbit coupling rest on a further run, with no atom moved and the spins started along c. All the others leave it out. A small change in an actinide's spin doesn't show that the coupling matters little.", "A partly filled 5f shell has several states in r²SCAN, and a calculation can end in one that is up to 0.1 eV per atom above the lowest, with another gap and another ranking of the magnetic orders.", "The moments on plutonium are the spins alone, without the orbital moment, which opposes the spin and is usually as large or larger. The real moments on plutonium, and their order, may be quite different, or they may vanish.", "r²SCAN puts the filled 5f levels of plutonium too high and the empty ones too low, so the real gap may be much wider than r²SCAN's, as it was by 1.5 to 2 eV in our tests of three dioxides.", "With spin–orbit coupling a gap in r²SCAN is usually too narrow, so it needn't be nearer the real one than the gap without."], "caution": "Some of these results are doubtful; see the notes after them.", "structure": {"cell": {"a": 4.747, "b": 6.587, "c": 4.622, "alpha": 68.45, "beta": 79.46, "gamma": 70.62}, "sites": [["Ac", "1a", 0, 0, 0], ["Pu", "1h", 0.5, 0.5, 0.5], ["O", "2i", 0.0708, 0.7709, 0.6194], ["O", "2i", 0.253, 0.5249, 0.2193], ["O", "2i", 0.4203, 0.2224, 0.7803], ["H", "2i", 0.0651, 0.324, 0.295]], "relaxed_in": "r²SCAN", "starting_structure": "a calculated one from the Alexandria database"}, "values": {"magnetic_order": "antiferromagnetic", "kind_of_order_is_decided_in_this_method": true, "net_moment_μB_per_formula_unit": 0.0, "site_moments_μB": {"Pu": [0.98, -0.98], "O2": [0.05, -0.05], "O3": [0.06, -0.06]}, "with_spin_orbit": {"sizes_of_spin_moments_μB": {"Pu": 0.92}}, "without_it_on_the_same_k_points": {"sizes_of_spin_moments_μB": {"Pu": 0.98}}, "list_of_orders": [{"order": "the ground state's order (spins opposed in none of the Pu–Pu pairs at 4.62 Å, none at 4.75 Å and all at 6.51 Å)", "energy_meV_per_magnetic_atom": -0.7}, {"order": "spins opposed in none of the Pu–Pu pairs at 4.62 Å, all at 4.75 Å and all at 6.51 Å", "energy_meV_per_magnetic_atom": -0.5}, {"order": "spins opposed in all of the Pu–Pu pairs at 4.62 Å, none at 4.75 Å and all at 6.51 Å", "energy_meV_per_magnetic_atom": -0.1}, {"order": "parallel spins", "energy_meV_per_magnetic_atom": 0}]}, "ground_state": {"method": "r²SCAN", "program": "dft", "energy_above_hull_meV_per_atom": 25}, "notes_on_the_results": {"notes": ["By their coarse meshes of k-points, the list's energies can be several meV off.", "The lowest orders that were compared lie within 1 meV per magnetic atom of each other, so in this method the crystal would order only below about 10 K, if at all, unless other pairs of spins couple more strongly.", "The crystal's relaxation moved far from the starting structure.", "Spins are parallel out to 5.99 Å, and opposed in all of the Pu–Pu pairs at 6.51 Å and in all at 6.59 Å. The spins form alternating (010) layers, 5.9 Å apart.", "This is the lowest state found from 13 collinear starts. The list's distances and energies, per Pu, are from rougher runs with fewer k-points, on the structure relaxed from parallel spins. With the full k-points, and relaxed only where that promised a gain, this state lies 0.7 meV per Pu below parallel spins. Relaxing this order promised next to no gain, so its structure is the one to which the parallel start relaxed. The list leaves out further states, from 0.0 up."]}}